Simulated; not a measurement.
{"material": "amorphous SiO₂/largely crystalline HfO₂ with an oxide layer of 50% Ho and 50% Tl", "family": "dipole layers between amorphous silica and largely crystalline hafnia", "design": {"dopant": "Ho", "codopant": "Tl", "share": 50}, "added_cations_1e14_per_cm2": {"Ho": 3.63, "Tl": 3.63}, "method": "Learned potentials made this structure. NEP89 quenched the two films, and PET-MAD relaxed them, and then, with every mass set to 25 u, melted the middle of the stack at 5000 K, held it at 3200 K for 4.5 ps, cooled it to 1400 K in 9 ps and then to 100 K, and relaxed it. r²SCAN in our DFT code at 500 eV (PAW, Γ point, dipole correction) then relaxed it for up to 12 steps, towards 0.12 eV/Å. Atoms tagged 0 stayed where the potentials put them, and those tagged 2 moved as one body. The undoped stacks' and crystalline oxides' values were calculated beforehand in our DFT code, with the same PAW files. A threshold shift is the vacuum step of a blank, which is the same stack with a layer of HfO₂, less this stack's. The learned potential is poor for open 4f shells, so it melted Y in place of Ho, and only the DFT relaxation tells the two apart. There Ho is trivalent, with its 4f electrons held in the core, so their levels are left out of the gap.", "check_against_measurements": "This method missed its check: for six elements, differences between mean shifts were 0.32 V off, where 0.25 was allowed and predicting no change gives 0.44. That supports a large change's direction, and not its size. The other quantities are unchecked. No measured shift was compared for Ho. No measured shift was compared for Tl.", "limits": "There is no silicon channel, gate metal or fixed charge, and the layer was put at the interface by hand. The potentials have no explicit long-range electrostatics. PET-MAD's energies favour large dipoles more than r²SCAN's do, so it probably exaggerates differences between layers. The slab's free faces can set its gap. The melt's height is fixed by an assumed volume for each oxide, which the added thickness mostly repeats.", "note": "This is one small glass. Its step scatters from glass to glass by 0.6 to 1.2 V, depending on the layer, so only the mean of many is a prediction. A state's shares are as our DFT code divides it among the atoms, and another division would give other shares.", "caution": "Some of these results are doubtful; see the notes after them.", "zero_of_the_shifts": "The blank only adds HfO₂ to HfO₂, which should shift nothing, yet its vacuum step lies 0.26 ± 0.05 V from that of the stack with no layer, for an unknown cause. So the zero of these shifts is unsure by about that much, and those from the blank were mostly more negative than the measured ones.", "threshold_shift_of_all_cells_V": {"mean": -0.807, "standard_error": 0.076, "cells": 126, "mean_from_the_stack_with_no_layer": -0.536}, "r2SCAN": {"vacuum_step_hafnia_less_silica_eV": -0.817, "slab_gap_eV": 3.788, "highest_filled_state_shares": {"O": 0.8, "Si": 0.04, "Hf": 0.0, "Tl": 0.16, "Ho": 0.0}, "lowest_empty_state_shares": {"O": 0.41, "Si": 0.01, "Hf": 0.35, "Tl": 0.18, "Ho": 0.05}, "threshold_shift_V": -0.683, "largest_force_left_eV_per_angstrom": 0.084, "dopants": {"Ho": {"effective_coordination_number": 5.59, "oxygen_bond_angstrom": 2.249, "share_of_its_oxygens_on_Si": 0.6, "share_of_its_oxygens_on_Hf": 0.5}, "Tl": {"effective_coordination_number": 4.23, "oxygen_bond_angstrom": 2.743, "share_of_its_oxygens_on_Si": 0.94, "share_of_its_oxygens_on_Hf": 0.18}}, "Si_O_Si_bridges": 40, "oxygens_on_one_Si": 17, "O_O_bonds": 0}, "structure_from_the_learned_potentials": {"cell_angstrom": [10.5, 10.5, 29.0], "elements": "O Si O O O O Si O O O Si O O O Si O O Si O Si O Si O O O Si O Si Si O Si Si O O O O Si O O O O O Si O O O O O Si Si Si Si O O O O O O O O Si O O Si Si Si O O Si O Si O O Hf O Hf Hf Hf Hf O Hf O Hf Hf O O Hf O Hf O Hf O Hf O O Hf O O O Hf O Hf O O O O O O O O O O Hf O O O O O O O O O O O Hf Hf Hf O Hf O O Hf O O O O Hf O Hf O Hf O O O Tl Tl O O O Ho O O Ho Tl O O Ho Ho Tl O", "tags": "0101000010011010010001010111010000100011110111101101010110111110100100111122112212211212121122221111122122211221212221111222122111121211122221211111111111111111", "positions_angstrom": [[2.121, 7.28, 5.141], [6.64, 9.588, 9.553], [10.264, 1.556, 7.876], [4.47, 6.589, 16.396], [2.691, 8.242, 7.631], [8.355, 8.876, 6.696], [4.831, 10.38, 6.025], [0.05, 10.174, 5.916], [5.576, 2.16, 11.301], [6.27, 8.581, 8.264], [0.687, 0.964, 6.653], [2.804, 8.94, 11.573], [1.518, 2.314, 9.693], [10.127, 7.461, 5.512], [9.57, 8.241, 16.575], [0.096, 8.623, 7.928], [5.405, 4.219, 6.291], [6.088, 5.031, 9.844], [1.073, 3.748, 7.481], [0.381, 2.865, 8.636], [3.674, 9.359, 5.447], [9.328, 3.36, 11.158], [3.021, 3.514, 5.618], [7.925, 8.836, 10.142], [0.8, 4.905, 5.157], [2.892, 2.852, 16.676], [3.317, 4.068, 17.761], [4.633, 3.412, 11.839], [0.868, 6.426, 5.725], [6.836, 3.569, 9.503], [1.425, 3.586, 5.906], [3.498, 0.993, 8.248], [4.831, 1.484, 5.551], [4.603, 10.494, 7.617], [6.854, 0.733, 9.344], [6.742, 6.724, 6.534], [9.913, 8.779, 6.466], [4.023, 2.496, 7.85], [3.365, 0.292, 9.715], [2.971, 3.208, 11.708], [9.056, 7.274, 11.73], [8.546, 4.424, 12.012], [6.857, 8.356, 6.778], [2.705, 6.213, 11.887], [0.553, 8.953, 16.561], [9.794, 3.647, 9.557], [6.967, 6.245, 10.431], [1.055, 6.288, 7.344], [2.69, 7.389, 10.861], [0.583, 6.119, 15.14], [1.317, 7.613, 8.234], [8.333, 7.204, 10.284], [0.813, 2.128, 5.503], [9.79, 7.135, 15.26], [2.126, 0.716, 7.395], [5.474, 9.629, 10.702], [4.935, 4.674, 10.887], [6.137, 9.443, 5.782], [8.34, 2.034, 11.016], [1.41, 7.35, 9.822], [3.908, 9.394, 10.416], [0.269, 2.998, 11.864], [4.722, 3.838, 13.365], [5.452, 5.758, 6.904], [6.883, 2.096, 10.277], [3.242, 7.932, 6.113], [4.287, 6.706, 6.298], [3.918, 7.836, 9.843], [4.372, 2.923, 6.307], [5.309, 5.519, 8.511], [1.662, 2.26, 11.348], [9.099, 6.674, 9.011], [6.175, 4.501, 18.24], [7.831, 5.669, 18.672], [2.583, 3.304, 21.838], [4.334, 4.718, 22.324], [4.482, 5.763, 18.198], [9.596, 2.955, 19.713], [4.333, 9.965, 22.337], [6.088, 5.83, 22.043], [6.096, 8.34, 19.746], [9.582, 3.3, 21.842], [0.833, 4.715, 22.324], [2.626, 8.347, 19.734], [9.489, 4.525, 18.379], [2.583, 0.578, 22.041], [6.19, 7.882, 16.03], [4.332, 8.591, 23.809], [9.572, 8.359, 19.803], [7.83, 3.342, 23.796], [4.546, 0.394, 18.109], [7.812, 1.928, 20.097], [9.584, 2.049, 23.425], [2.583, 8.552, 21.854], [4.33, 3.346, 23.794], [0.834, 9.963, 22.337], [0.169, 5.089, 13.973], [2.511, 6.85, 18.188], [1.023, 4.495, 20.005], [0.687, 5.789, 18.458], [6.226, 1.675, 18.139], [7.835, 4.716, 22.327], [0.833, 6.15, 23.854], [6.803, 6.85, 14.534], [4.334, 0.907, 23.854], [6.081, 3.305, 21.84], [6.081, 8.553, 21.854], [1.743, 2.269, 17.7], [9.498, 7.093, 17.899], [0.834, 0.906, 23.855], [0.836, 3.344, 23.794], [0.833, 1.922, 19.999], [2.584, 7.297, 23.433], [6.391, 7.022, 17.983], [7.839, 6.149, 23.857], [9.583, 0.572, 22.046], [6.086, 0.578, 22.043], [0.82, 5.382, 16.544], [9.344, 9.607, 18.267], [7.792, 9.71, 20.256], [0.87, 9.655, 20.146], [9.585, 5.828, 22.039], [9.582, 8.549, 21.852], [4.334, 6.151, 23.853], [5.994, 3.055, 19.689], [7.832, 9.963, 22.339], [6.084, 2.054, 23.424], [0.737, 7.207, 19.912], [2.532, 3.043, 19.666], [7.744, 4.428, 20.241], [4.383, 9.649, 20.159], [2.584, 2.054, 23.423], [4.682, 9.215, 15.862], [2.582, 5.83, 22.038], [2.005, 6.793, 14.727], [4.151, 1.809, 19.552], [7.818, 0.515, 18.645], [7.834, 0.904, 23.859], [9.585, 7.296, 23.433], [0.834, 8.591, 23.809], [6.085, 7.299, 23.434], [9.397, 1.679, 18.115], [7.829, 8.59, 23.81], [4.432, 7.147, 19.737], [8.765, 5.044, 7.479], [10.499, 9.751, 11.283], [2.426, 3.346, 15.225], [1.792, 0.917, 12.156], [2.788, 9.655, 18.114], [2.823, 4.93, 13.598], [6.176, 9.646, 18.191], [7.884, 7.15, 20.039], [2.832, 8.131, 16.283], [3.832, 0.697, 13.774], [8.079, 8.756, 16.225], [3.928, 1.596, 16.602], [8.527, 6.111, 13.376], [0.723, 0.342, 18.231], [10.469, 2.717, 14.778], [4.295, 4.369, 20.152]]}, "structure_after_r2SCAN": {"cell_angstrom": [10.5, 10.5, 29.0], "elements": "O Si O O O O Si O O O Si O O O Si O O Si O Si O Si O O O Si O Si Si O Si Si O O O O Si O O O O O Si O O O O O Si Si Si Si O O O O O O O O Si O O Si Si Si O O Si O Si O O Hf O Hf Hf Hf Hf O Hf O Hf Hf O O Hf O Hf O Hf O Hf O O Hf O O O Hf O Hf O O O O O O O O O O Hf O O O O O O O O O O O Hf Hf Hf O Hf O O Hf O O O O Hf O Hf O Hf O O O Tl Tl O O O Ho O O Ho Tl O O Ho Ho Tl O", "tags": "0101000010011010010001010111010000100011110111101101010110111110100100111122112212211212121122221111122122211221212221111222122111121211122221211111111111111111", "positions_angstrom": [[2.121, 7.28, 5.141], [6.663, 9.584, 9.536], [10.264, 1.556, 7.876], [4.653, 6.455, 16.227], [2.691, 8.242, 7.631], [8.355, 8.876, 6.696], [4.831, 10.38, 6.025], [0.05, 10.174, 5.916], [5.607, 2.128, 11.223], [6.27, 8.581, 8.264], [0.687, 0.964, 6.653], [2.847, 8.906, 11.568], [1.526, 2.28, 9.652], [10.127, 7.461, 5.512], [9.751, 8.05, 16.556], [0.096, 8.623, 7.928], [5.405, 4.219, 6.291], [6.12, 5.021, 9.822], [1.073, 3.748, 7.481], [0.381, 2.865, 8.636], [3.674, 9.359, 5.447], [9.355, 3.321, 11.13], [3.021, 3.514, 5.618], [7.949, 8.831, 10.127], [0.8, 4.905, 5.157], [3.005, 2.584, 16.444], [3.395, 3.8, 17.54], [4.666, 3.362, 11.775], [0.868, 6.426, 5.725], [6.866, 3.562, 9.452], [1.425, 3.586, 5.906], [3.498, 0.993, 8.248], [4.831, 1.484, 5.551], [4.603, 10.494, 7.617], [6.879, 0.717, 9.29], [6.742, 6.724, 6.534], [9.913, 8.779, 6.466], [4.023, 2.496, 7.85], [3.38, 0.278, 9.714], [3.002, 3.17, 11.582], [9.126, 7.245, 11.66], [8.559, 4.38, 11.972], [6.857, 8.356, 6.778], [2.751, 6.163, 11.825], [0.785, 8.684, 16.416], [9.806, 3.658, 9.546], [7.002, 6.234, 10.401], [1.055, 6.288, 7.344], [2.726, 7.37, 10.836], [0.666, 5.937, 15.025], [1.317, 7.613, 8.234], [8.356, 7.198, 10.236], [0.813, 2.128, 5.503], [9.906, 6.966, 15.174], [2.126, 0.716, 7.395], [5.499, 9.621, 10.687], [4.997, 4.658, 10.891], [6.137, 9.443, 5.782], [8.366, 2.003, 10.963], [1.423, 7.362, 9.822], [3.933, 9.376, 10.398], [0.294, 2.95, 11.822], [4.693, 3.718, 13.318], [5.452, 5.758, 6.904], [6.917, 2.082, 10.211], [3.242, 7.932, 6.113], [4.287, 6.706, 6.298], [3.948, 7.823, 9.814], [4.372, 2.923, 6.307], [5.309, 5.519, 8.511], [1.68, 2.215, 11.297], [9.09, 6.685, 8.939], [6.322, 4.111, 18.045], [8.018, 5.236, 18.493], [2.781, 2.8, 21.649], [4.531, 4.214, 22.135], [4.676, 5.422, 17.913], [9.789, 2.518, 19.514], [4.531, 9.461, 22.148], [6.285, 5.326, 21.854], [6.278, 7.912, 19.574], [9.78, 2.796, 21.653], [1.031, 4.211, 22.135], [2.846, 7.969, 19.553], [9.69, 4.122, 18.209], [2.781, 0.074, 21.852], [6.384, 7.748, 15.983], [4.53, 8.087, 23.62], [9.779, 7.881, 19.638], [8.027, 2.838, 23.607], [4.777, 0.044, 17.575], [7.985, 1.463, 19.867], [9.782, 1.545, 23.237], [2.78, 8.048, 21.665], [4.527, 2.842, 23.606], [1.032, 9.459, 22.148], [0.275, 4.996, 13.774], [2.656, 6.556, 17.948], [1.221, 4.03, 19.803], [0.914, 5.371, 18.284], [6.472, 1.261, 17.832], [8.033, 4.212, 22.138], [1.03, 5.646, 23.666], [6.977, 6.777, 14.459], [4.532, 0.403, 23.665], [6.278, 2.801, 21.651], [6.278, 8.049, 21.665], [1.956, 1.862, 17.476], [9.707, 6.727, 17.744], [1.032, 0.402, 23.666], [1.034, 2.84, 23.605], [1.035, 1.471, 19.804], [2.781, 6.793, 23.244], [6.634, 6.636, 17.77], [8.036, 5.645, 23.668], [9.781, 0.068, 21.857], [6.283, 0.074, 21.854], [0.867, 5.037, 16.332], [9.602, 9.159, 18.081], [8.006, 9.247, 20.042], [1.074, 9.192, 19.951], [9.782, 5.324, 21.85], [9.779, 8.045, 21.663], [4.531, 5.647, 23.664], [6.159, 2.601, 19.456], [8.03, 9.459, 22.15], [6.281, 1.55, 23.235], [0.924, 6.722, 19.773], [2.752, 2.595, 19.476], [7.928, 3.95, 20.029], [4.568, 9.115, 20.05], [2.782, 1.55, 23.234], [4.834, 9.163, 15.883], [2.78, 5.326, 21.85], [2.121, 6.57, 14.665], [4.352, 1.37, 19.198], [8.017, 0.073, 18.422], [8.031, 0.4, 23.67], [9.783, 6.792, 23.244], [1.031, 8.087, 23.62], [6.283, 6.795, 23.246], [9.616, 1.239, 17.927], [8.026, 8.086, 23.621], [4.632, 6.674, 19.495], [8.759, 5.027, 7.441], [10.494, 9.709, 11.309], [2.445, 3.09, 15.028], [1.822, 0.89, 12.124], [3.018, 9.358, 17.964], [2.753, 4.757, 13.438], [6.352, 9.224, 18.016], [8.074, 6.678, 19.875], [2.976, 7.917, 16.149], [3.934, 0.702, 13.602], [8.27, 8.613, 16.148], [4.161, 1.449, 16.251], [8.662, 6.056, 13.295], [0.962, -0.046, 18.097], [10.457, 2.619, 14.78], [4.484, 3.865, 19.974]]}, "notes_on_the_results": {"known_limit": "Where our DFT code holds a lanthanide's 4f shell in the core, it uses pslibrary's PAW files with an added f projector. That projector was set by agreement with VASP, so a repeat in VASP isn't wholly independent. "}, "run_times": ["melt and quench of 2 cells with the learned potential PET-MAD, 64 runs (160 atoms): 2,707 to 10,926 s each on 4 vCPUs (AMD EPYC, Intel Xeon).", "r²SCAN relaxation in our DFT code, 126 runs (160 atoms): 123 to 1,698 s each on 16 vCPUs (AMD EPYC, Intel Xeon).", "HSE06 single point in our DFT code, 4 runs (160 atoms): 469 to 783 s each on 16 vCPUs (AMD EPYC, Intel Xeon)."]}